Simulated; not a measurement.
{"material": "amorphous Si₀.₆Al₀.₄O₁.₈ on monolayer WSe₂", "family": "amorphous insulators on monolayer channels", "design": {"channel": "WSe2", "host": "Si", "guest": "Al", "share": 0.4, "nitrogen": 0}, "what": "one cell of amorphous Si₀.₆Al₀.₄O₁.₈", "formula": "Al16O72Si24", "method": "Quenched from the melt with the learned potential PET-MAD, which also gave the vibrations, and relaxed with its cell in r²SCAN (our DFT code). The gap with vibrations is from one snapshot, so its difference from the gap at rest is noisy. A gap is at Γ. It passes over one filled level for every 20 anions, and up to as many empty ones that are spread over fewer than ten atoms. The optical permittivity is from r²SCAN in VASP.", "check_against_measurements": {"summary": "This method failed its check, against 20 barriers for holes by photoemission on MoS₂ and WS₂ of one or more layers. A change of insulator was 1.31 eV off (root mean square), where 0.5 was allowed and predicting no change gives 1.28. The values were 1.0 eV off, and the worst, one each of TiO₂ and ZnO, 2.5 eV. Three changes of channel on silica were 0.95 eV off, against 0.57. Six conduction edges by internal photoemission were from 0.4 eV too low to 1.4 eV too high. These figures are from before hydrogen was tethered to the anions in the melt. The channel's gap, which the barrier for electrons subtracts, is unchecked, as are the density, the permittivity and the bonds.", "properties": {}}, "caveats": ["By our own rule, a cell is partly crystallised if its cations' strongest Bragg peak is over half a perfect crystal's. Glassy ones have 0.15 to 0.4 of it, and some lie between.", "The hybrid's gaps of these glasses can miss those of real films by about 2 eV either way. Silica's is 9.9 eV against a measured 8.9 (Afanas'ev and Stesmans, 2000)."], "quench_ps": 13.8, "partly_crystallised": false, "density_g_cm3": 2.461, "optical_permittivity_zz": 2.32, "gap_ev": {"r2scan": 5.278, "hse06": 6.39, "dielectric_dependent_pbe0": 9.02, "dielectric_dependent_pbe0_with_vibrations": 8.722}, "cations": {"Al": {"anions_around": 4.312, "median_bond_angstrom": 1.797}, "Si": {"anions_around": 4.042, "median_bond_angstrom": 1.615}}, "largest_force_left_ev_angstrom": 0.023, "structure_from_learned_potential": {"lattice_angstrom": [[11.506, 0.0, 0.0], [0.0, 11.506, 0.0], [0.0, 0.0, 11.506]], "sites_fractional": [["O", 0.0064, 0.6009, 0.8446], ["O", 0.9837, 0.0856, 0.4961], ["O", 0.1062, 0.806, 0.8287], ["Si", 0.1293, 0.5725, 0.3711], ["Al", 0.1432, 0.9661, 0.793], ["O", 0.1833, 0.4505, 0.7968], ["O", 0.8516, 0.9043, 0.1787], ["Si", 0.3912, 0.7771, 0.1932], ["Al", 0.2608, 0.4212, 0.9347], ["O", 0.2172, 0.2728, 0.6456], ["Al", 0.8938, 0.3261, 0.6819], ["O", 0.461, 0.6667, 0.2468], ["O", 0.2417, 0.5387, 0.0232], ["Al", 0.4853, 0.1027, 0.6791], ["Al", 0.987, 0.1663, 0.371], ["Al", 0.6118, 0.3369, 0.0183], ["Si", 0.7171, 0.9465, 0.7132], ["O", 0.3496, 0.8602, 0.2971], ["Si", 0.7489, 0.6703, 0.6747], ["O", 0.6283, 0.7934, 0.9428], ["O", 0.652, 0.5854, 0.6165], ["O", 0.2196, 0.9226, 0.4653], ["Si", 0.2594, 0.9754, 0.588], ["Si", 0.164, 0.2574, 0.1194], ["O", 0.4292, 0.1427, 0.8272], ["O", 0.1413, 0.6223, 0.6627], ["O", 0.2364, 0.0314, 0.8861], ["Al", 0.9652, 0.3988, 0.2702], ["O", 0.4402, 0.9325, 0.9118], ["O", 0.4791, 0.8454, 0.1131], ["O", 0.8963, 0.8003, 0.9109], ["O", 0.7278, 0.0844, 0.2446], ["O", 0.8853, 0.2887, 0.355], ["O", 0.6327, 0.654, 0.4037], ["O", 0.7179, 0.4527, 0.0047], ["Si", 0.8338, 0.0403, 0.1663], ["Si", 0.022, 0.7256, 0.9113], ["O", 0.3786, 0.1132, 0.0487], ["O", 0.8331, 0.0785, 0.0279], ["O", 0.2897, 0.2684, 0.1991], ["O", 0.282, 0.7401, 0.1156], ["Al", 0.7167, 0.4604, 0.847], ["O", 0.1397, 0.9375, 0.2461], ["O", 0.0574, 0.6754, 0.4377], ["O", 0.1268, 0.2219, 0.4199], ["O", 0.6139, 0.0043, 0.0368], ["Si", 0.3675, 0.0526, 0.9219], ["Si", 0.2538, 0.9548, 0.3321], ["O", 0.3008, 0.0844, 0.3328], ["O", 0.1457, 0.602, 0.2321], ["Si", 0.2776, 0.3767, 0.7087], ["O", 0.5024, 0.1776, 0.2327], ["O", 0.8699, 0.4757, 0.1874], ["O", 0.5917, 0.0013, 0.7011], ["O", 0.4923, 0.4969, 0.4673], ["Al", 0.7587, 0.7226, 0.9329], ["Al", 0.6961, 0.0875, 0.9468], ["O", 0.3385, 0.4644, 0.621], ["Al", 0.1063, 0.1917, 0.5795], ["O", 0.6617, 0.2461, 0.3788], ["O", 0.6689, 0.7745, 0.2308], ["Si", 0.0731, 0.0123, 0.148], ["O", 0.8096, 0.9946, 0.6242], ["O", 0.3636, 0.3535, 0.8251], ["O", 0.7655, 0.9895, 0.846], ["O", 0.8689, 0.797, 0.4098], ["O", 0.9923, 0.0019, 0.7936], ["O", 0.5701, 0.4059, 0.8594], ["O", 0.8102, 0.3605, 0.7987], ["O", 0.4617, 0.328, 0.0569], ["Si", 0.186, 0.6395, 0.1027], ["Si", 0.5082, 0.2804, 0.8172], ["Si", 0.6417, 0.1992, 0.248], ["Si", 0.6235, 0.5407, 0.4846], ["O", 0.6824, 0.2766, 0.1403], ["O", 0.9622, 0.085, 0.2281], ["Al", 0.9119, 0.9657, 0.9214], ["Si", 0.7659, 0.318, 0.4403], ["O", 0.9852, 0.203, 0.6773], ["Al", 0.2687, 0.2285, 0.3575], ["O", 0.3448, 0.3337, 0.4268], ["Al", 0.1323, 0.7683, 0.676], ["O", 0.0223, 0.9556, 0.033], ["O", 0.8034, 0.6501, 0.0557], ["O", 0.0182, 0.8293, 0.5961], ["Al", 0.9459, 0.0516, 0.6432], ["Si", 0.5444, 0.8895, 0.9995], ["O", 0.7507, 0.6137, 0.8115], ["Si", 0.0709, 0.5298, 0.7387], ["O", 0.5288, 0.2505, 0.6818], ["O", 0.0745, 0.6991, 0.0374], ["O", 0.26, 0.5497, 0.424], ["O", 0.7151, 0.8033, 0.7055], ["O", 0.6501, 0.5478, 0.1967], ["O", 0.8658, 0.6641, 0.5957], ["O", 0.1513, 0.1197, 0.1123], ["Si", 0.9522, 0.7414, 0.5074], ["O", 0.0611, 0.31, 0.1937], ["O", 0.0464, 0.462, 0.3774], ["O", 0.8019, 0.2869, 0.5674], ["Si", 0.766, 0.5308, 0.1159], ["Si", 0.3565, 0.4609, 0.4799], ["Al", 0.799, 0.8156, 0.2831], ["O", 0.2449, 0.8719, 0.6851], ["O", 0.1918, 0.3056, 0.9948], ["O", 0.3775, 0.046, 0.5919], ["Si", 0.4134, 0.2198, 0.1321], ["O", 0.1526, 0.0533, 0.6446], ["O", 0.6178, 0.2148, 0.9127], ["O", 0.9934, 0.4421, 0.6682], ["O", 0.7231, 0.4526, 0.4377], ["Si", 0.6, 0.6596, 0.2669]]}, "structure_after_r2scan": {"lattice_angstrom": [[11.402, 0.304, -0.158], [0.304, 11.81, -0.286], [-0.158, -0.286, 11.328]], "sites_fractional": [["O", 0.0098, 0.6062, 0.8449], ["O", 0.9727, 0.0983, 0.4951], ["O", 0.1091, 0.8041, 0.8363], ["Si", 0.1433, 0.5658, 0.3672], ["Al", 0.1381, 0.9597, 0.7956], ["O", 0.1914, 0.4451, 0.8073], ["O", 0.8385, 0.912, 0.1871], ["Si", 0.3933, 0.7826, 0.1822], ["Al", 0.2828, 0.407, 0.954], ["O", 0.2176, 0.2628, 0.6482], ["Al", 0.9004, 0.3355, 0.6905], ["O", 0.4643, 0.6701, 0.2258], ["O", 0.2521, 0.5326, 0.0327], ["Al", 0.4803, 0.0908, 0.6684], ["Al", 0.9836, 0.1708, 0.3696], ["Al", 0.6, 0.3523, 0.0134], ["Si", 0.7208, 0.9423, 0.702], ["O", 0.3558, 0.8584, 0.2977], ["Si", 0.7524, 0.6685, 0.6785], ["O", 0.6326, 0.7986, 0.946], ["O", 0.6505, 0.5882, 0.6246], ["O", 0.2103, 0.9203, 0.4576], ["Si", 0.2471, 0.9659, 0.5877], ["Si", 0.1579, 0.247, 0.1091], ["O", 0.4325, 0.1319, 0.8172], ["O", 0.1523, 0.6129, 0.6731], ["O", 0.2348, 0.0353, 0.8788], ["Al", 0.9685, 0.394, 0.2609], ["O", 0.4411, 0.9341, 0.9045], ["O", 0.475, 0.8565, 0.1098], ["O", 0.8952, 0.8007, 0.9144], ["O", 0.73, 0.1097, 0.2423], ["O", 0.8891, 0.3008, 0.354], ["O", 0.5998, 0.6583, 0.4184], ["O", 0.698, 0.4714, 0.0068], ["Si", 0.8308, 0.0441, 0.1681], ["Si", 0.0259, 0.7283, 0.9154], ["O", 0.3824, 0.125, 0.0382], ["O", 0.8274, 0.0752, 0.0279], ["O", 0.28, 0.2622, 0.2], ["O", 0.2835, 0.7443, 0.1018], ["Al", 0.7098, 0.4692, 0.8476], ["O", 0.1462, 0.941, 0.2375], ["O", 0.057, 0.652, 0.4447], ["O", 0.1248, 0.216, 0.4218], ["O", 0.6099, 0.0089, 0.0388], ["Si", 0.3681, 0.0555, 0.9114], ["Si", 0.2573, 0.9549, 0.3311], ["O", 0.3041, 0.0796, 0.3362], ["O", 0.1662, 0.6189, 0.2403], ["Si", 0.2773, 0.3656, 0.7136], ["O", 0.5018, 0.1978, 0.228], ["O", 0.8757, 0.4733, 0.1761], ["O", 0.5913, 0.9892, 0.6754], ["O", 0.4987, 0.4793, 0.4802], ["Al", 0.764, 0.7246, 0.9402], ["Al", 0.6868, 0.0856, 0.948], ["O", 0.3403, 0.4456, 0.6288], ["Al", 0.1018, 0.1881, 0.5832], ["O", 0.6623, 0.2729, 0.3784], ["O", 0.6607, 0.7825, 0.2545], ["Si", 0.0754, 0.0141, 0.1418], ["O", 0.816, 0.9904, 0.6214], ["O", 0.37, 0.3372, 0.8274], ["O", 0.7573, 0.9892, 0.8413], ["O", 0.8706, 0.782, 0.4083], ["O", 0.9868, 0.001, 0.7953], ["O", 0.5706, 0.3986, 0.8511], ["O", 0.8165, 0.3745, 0.8083], ["O", 0.4394, 0.342, 0.0521], ["Si", 0.1955, 0.6415, 0.1052], ["Si", 0.5113, 0.2713, 0.8092], ["Si", 0.6405, 0.2227, 0.2456], ["Si", 0.6181, 0.5446, 0.4893], ["O", 0.6708, 0.2982, 0.1388], ["O", 0.9631, 0.0845, 0.2257], ["Al", 0.9056, 0.9634, 0.918], ["Si", 0.7711, 0.3379, 0.4399], ["O", 0.984, 0.2058, 0.6875], ["Al", 0.2667, 0.222, 0.3599], ["O", 0.3483, 0.3237, 0.4266], ["Al", 0.136, 0.7564, 0.6822], ["O", 0.0179, 0.9498, 0.031], ["O", 0.8034, 0.6559, 0.0671], ["O", 0.0165, 0.8116, 0.6017], ["Al", 0.9451, 0.0594, 0.6447], ["Si", 0.5438, 0.8955, 0.9997], ["O", 0.7527, 0.6174, 0.8166], ["Si", 0.081, 0.5268, 0.7454], ["O", 0.5287, 0.2321, 0.6729], ["O", 0.0758, 0.6973, 0.0434], ["O", 0.2717, 0.5421, 0.4316], ["O", 0.7243, 0.8028, 0.702], ["O", 0.6641, 0.5594, 0.2146], ["O", 0.8662, 0.6528, 0.5949], ["O", 0.1519, 0.1117, 0.0983], ["Si", 0.9512, 0.7252, 0.5103], ["O", 0.0448, 0.291, 0.1773], ["O", 0.0758, 0.4518, 0.3484], ["O", 0.8062, 0.3084, 0.5694], ["Si", 0.7664, 0.5392, 0.119], ["Si", 0.3628, 0.4467, 0.4873], ["Al", 0.7985, 0.8185, 0.2842], ["O", 0.236, 0.8668, 0.6836], ["O", 0.194, 0.3022, 0.9929], ["O", 0.3638, 0.0323, 0.5925], ["Si", 0.4064, 0.2313, 0.1269], ["O", 0.1377, 0.0469, 0.6433], ["O", 0.61, 0.2157, 0.9159], ["O", 0.0025, 0.4402, 0.6723], ["O", 0.7308, 0.4714, 0.4357], ["Si", 0.5972, 0.6689, 0.2773]]}, "run_times": ["r²SCAN and HSE06 on the channel in our DFT code, 2 runs (3 to 12 atoms): 24 to 45 s each on 16 vCPUs (AMD EPYC, Intel Xeon).", "melt, quench and vibrations of the glass with PET-MAD, 6 runs (112 atoms): 2,626 to 3,510 s each on 4 vCPUs (AMD EPYC).", "r²SCAN relaxation of the glass in our DFT code, 6 runs (112 atoms): 91 to 248 s each on 16 vCPUs (AMD EPYC, Intel Xeon).", "levels of the glass in our DFT code, once with HSE06 and twice with dielectric-dependent PBE0, 6 runs (112 atoms): 170 to 353 s each on 16 vCPUs (AMD EPYC, Intel Xeon).", "melt and quench of the film with PET-MAD, 16 runs (152 atoms): 1,633 to 2,027 s each on 4 vCPUs (AMD EPYC).", "relaxation of the sheet on the film with PET-MAD and D3, 16 runs (188 atoms): 187 to 802 s each on 4 vCPUs (AMD EPYC, Intel Xeon).", "r²SCAN+rVV10 relaxation of the stack in our DFT code, 16 runs (188 atoms): 64 to 262 s each on 16 vCPUs (AMD EPYC, Intel Xeon)."]}